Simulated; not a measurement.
{"reaction": "Y(OMe)3 → Y(OMe)2 + OMe", "what": "Loss of OMe from trimethoxoyttrium as a radical, in the gas", "ligands": {"OMe": "methoxo"}, "about": "Each species is calculated as one uncharged molecule in vacuum, in its lowest form found, whatever its form in a real solid, liquid or vapour. Molecules are chosen to fill series, and some have never been made.", "series": ["Loss of OMe from M(OMe)3 as a radical, in the gas", "Loss of X from YX3 as a radical, in the gas", "Loss of OMe from Y(OMe)Z2 as a radical, in the gas"], "method": {"program": "The DFT code, in Gaussian basis sets, with all electrons and scalar relativity (X2C).", "structures": "Shapes, conformers and spins were searched with the learned potential OrbMol-v2. The lowest few of each spin were then relaxed in PBE0-D3(BJ), which also gave the harmonic vibrations. That used x2c-TZVPPall on C and H, and the energies' basis on other atoms.", "energies": "Single points on those structures, each with a search for lower electronic states, in x2c-TZVPPall (quadruple zeta from K on) with added diffuse functions, and with no counterpoise correction. Open shells are unrestricted, and so is a singlet where that lowers it. Each species has the spin that is lowest in ωB97M-V, which is the main method. ωB97M(2) is a double hybrid. Its second-order term can fail badly for a partly filled d shell, above all in the first row.", "CCSD(T)": "On restricted Hartree–Fock orbitals, in x2c-TZVPPall, plus MP2's change on going to x2c-QZVPPall with added diffuse functions. Hf to Hg instead have cc-pwCVTZ-PP and cc-pwCVQZ-PP, with core potentials. The valence is correlated, with any shells just under it, and the rest is frozen. It isn't extrapolated to a complete basis.", "thermal_terms": "An ideal gas at 1 bar, of rigid rotors with PBE0-D3(BJ)'s unscaled harmonic vibrations. The entropy of modes under about 100 cm⁻¹ is damped by Grimme's formula. Only one conformer counts, so entropies and free energies of floppy molecules are rough. All the methods share these terms, and the spin–orbit shift.", "charges_and_bond_orders": "Intrinsic charges and spin populations come from the DFT code's own form of intrinsic atomic orbitals, and bond orders are Wiberg–Mayer indices in similar orbitals.", "spin_orbit_coupling": "Its shift is that of self-consistent two-component PBE0, in a triple-zeta basis with spin–orbit core potentials on heavy atoms. A light degenerate radical has its first-order lowering instead, and a free F, Cl or Br atom has its hydride's shift plus that lowering (an atom's from the DFT code's built-in PBE atom)."}, "check_against_measurements": "This reaction counts as unchecked, as the check had too few cases like it. On 30 measured transition metals' bond enthalpies (nearly all to F, Cl or methyl, and none of them to Zr or Hf), ωB97M-V is off by a mean of 18 kJ/mol (4.8%), and passes the marks that were set beforehand.", "check_of_the_search": "Of 139 random reactions that were searched again, with 2.5 times the effort and other random starts, 0 of 263 species and 2 of 32 saddles came out over 4 kJ/mol lower. The largest fall in a barrier was 41 kJ/mol (13%). The reaction enthalpies moved by a mean of 0.1 kJ/mol (0.04%). That leaves out 1 whose repeat hadn't ended.", "products_less_reactants": {"enthalpy_at_298_K_kJ_per_mol": {"ωB97M-V": 460.0, "PBE0-D3(BJ)": 432.8, "r²SCAN-D4": 432.5, "ωB97M(2)": 451.0, "CCSD(T)": 462.6}, "agreement": "The 5 values agree on its sign. They span 30 kJ/mol, or 7% of ωB97M-V's.", "its_parts_kJ_per_mol": {"ωB97M-V electronic energy": 472.0, "spin–orbit shift": -0.8, "PBE0-D3(BJ) zero-point energy": -11.1, "heating to 298 K": -0.2}, "PBE0-D3(BJ)_entropy_at_298_K_J_per_mol_K": 154, "ωB97M-V_Gibbs_energy_at_1_bar_kJ_per_mol": {"298 K": 414, "500 K": 380, "700 K": 346}, "D3(BJ)_dispersion's_part_of_PBE0's_value_kJ_per_mol": 2.3}, "the_broken_bond_in_PBE0-D3(BJ)": {"ligand": "OMe", "distances_Å": {"Y–O": 2.025}, "bond_order": 0.88, "relaxed_force_constant_N_per_m": 292, "ligand's_intrinsic_charge_e": -0.48, "ligand's_Bader_charge_e": -0.75, "electronic_energy_to_part_the_unrelaxed_fragments_kJ_per_mol": 454, "their_relaxation_afterwards_kJ_per_mol": {"the rest": -6, "the ligand": -5}}, "ceilings_on_the_rate": {"method": "A rough ceiling, as no path was searched: the equilibrium constant, times the rate at which the two products would rejoin if every collision of hard spheres 5 Å across did so, and at most kT/h. A barrier to rejoining, a change of spin or the need to line up makes the real rate lower, perhaps by powers of ten. It's the forward rate alone, in the high-pressure limit, so a small molecule at a reactor's pressure can be far slower, and a surface far faster. The rates aren't checked against measurements, and an error of 10 kJ/mol changes one 8-fold at 300 °C. The methods share their entropies, whose error can be tenfold too, and isn't in the spread.", "200 °C": {"log10_of_the_rate_per_s": {"ωB97M-V": -32.6, "PBE0-D3(BJ)": -29.6, "r²SCAN-D4": -29.5, "ωB97M(2)": -31.6, "CCSD(T)": -32.9}, "spread_across_methods_in_powers_of_ten": 3.3, "in_ωB97M-V": {"set_by": "the products' parting", "ΔH_kJ_per_mol": 458, "log10_of_the_prefactor_of_exp(−ΔH/RT)_per_s": 18.0}}, "300 °C": {"log10_of_the_rate_per_s": {"ωB97M-V": -23.6, "PBE0-D3(BJ)": -21.2, "r²SCAN-D4": -21.1, "ωB97M(2)": -22.8, "CCSD(T)": -23.9}, "spread_across_methods_in_powers_of_ten": 2.7, "in_ωB97M-V": {"set_by": "the products' parting", "ΔH_kJ_per_mol": 457, "log10_of_the_prefactor_of_exp(−ΔH/RT)_per_s": 18.0}}, "400 °C": {"log10_of_the_rate_per_s": {"ωB97M-V": -17.4, "PBE0-D3(BJ)": -15.3, "r²SCAN-D4": -15.3, "ωB97M(2)": -16.7, "CCSD(T)": -17.6}, "spread_across_methods_in_powers_of_ten": 2.3, "in_ωB97M-V": {"set_by": "the products' parting", "ΔH_kJ_per_mol": 456, "log10_of_the_prefactor_of_exp(−ΔH/RT)_per_s": 18.0}}}, "species": [{"species": "Y(OMe)3", "name": "trimethoxoyttrium", "formula": "C3H9O3Y", "spin": "singlet", "starts_relaxed": {"by the learned potential": 32, "by DFT, until clearly higher": 1}, "in_PBE0-D3(BJ)": {"bonds_to_the_centre": [{"ligand": "OMe", "count": 3, "distances_Å": {"Y–O": 2.024}, "bond_order": 0.88, "relaxed_force_constant_N_per_m": 293, "ligand's_intrinsic_charge_e": -0.48}], "angles_degrees": {"O–Y–O": [120]}, "centre's_charge_e": {"intrinsic": 1.44, "Bader": 2.24}, "dipole_moment_D": 0.01, "highest_filled_level_eV": -7.12, "orbital_gap_eV": 5.73, "zero_point_energy_kJ_per_mol": 321.5, "entropy_at_298_K_J_per_mol_K": 473, "strongest_harmonic_infrared_bands_[cm⁻¹,km/mol]": [[201, 104], [471, 345], [1194, 1306], [2980, 461], [3036, 342]], "atoms_Å": "Y 0.000 0.000 0.000; C -3.337 -0.596 0.352; O -1.983 -0.347 0.210; H -3.644 -1.484 -0.215; H -3.938 0.248 -0.010; H -3.607 -0.762 1.402; C 1.661 -1.205 -2.722; O 0.982 -0.712 -1.621; H 1.700 -0.466 -3.532; H 1.179 -2.106 -3.123; H 2.697 -1.468 -2.471; C 1.662 1.790 2.378; O 0.993 1.060 1.410; H 0.967 2.230 3.105; H 2.240 2.611 1.935; H 2.367 1.161 2.936"}}, {"species": "Y(OMe)2", "name": "dimethoxoyttrium", "formula": "C2H6O2Y", "spin": "doublet", "⟨S²⟩_in_ωB97M-V": 0.75, "starts_relaxed": {"by the learned potential": 32, "by DFT, until clearly higher": 1}, "in_PBE0-D3(BJ)": {"bonds_to_the_centre": [{"ligand": "OMe", "count": 2, "distances_Å": {"Y–O": 1.983}, "bond_order": 1.02, "relaxed_force_constant_N_per_m": 324, "ligand's_intrinsic_charge_e": -0.41}], "angles_degrees": {"O–Y–O": [119]}, "centre's_charge_e": {"intrinsic": 0.83, "Bader": 1.47}, "centre's_intrinsic_spin_population": 1.0, "dipole_moment_D": 0.18, "highest_filled_level_eV": -4.01, "orbital_gap_eV": 2.36, "zero_point_energy_kJ_per_mol": 215.0, "entropy_at_298_K_J_per_mol_K": 394, "strongest_harmonic_infrared_bands_[cm⁻¹,km/mol]": [[478, 103], [1187, 495], [1217, 268], [2997, 275], [3059, 142]], "atoms_Å": "Y 0.000 0.000 0.000; C 1.731 2.472 -1.472; O 0.917 1.462 -0.976; H 2.251 2.145 -2.380; H 2.489 2.771 -0.739; H 1.140 3.359 -1.727; C 1.548 -1.003 2.807; O 0.807 -0.689 1.675; H 2.238 -1.829 2.607; H 2.140 -0.145 3.146; H 0.892 -1.306 3.631"}}, {"species": "OMe", "name": "methoxyl radical", "formula": "CH3O", "smiles": "C[O]", "spin": "doublet", "⟨S²⟩_in_ωB97M-V": 0.754}], "run_times": ["search over shapes, conformers and spins, with the learned potential OrbMol-v2, 3 runs (5 to 16 atoms): 16 to 73 s each on 4 vCPUs (AMD EPYC).", "PBE0-D3(BJ) relaxations and vibrations, in the DFT code (16 atoms): 116 s on 8 vCPUs (AMD EPYC).", "single points in four functionals, with PBE0's charges and bond orders, in the DFT code (16 atoms): 115 s on 8 vCPUs (AMD EPYC).", "PBE0-D3(BJ) relaxations and vibrations, in the DFT code, 2 runs (5 to 11 atoms): 26 to 245 s each on 4 vCPUs (AMD EPYC).", "single points in four functionals, with PBE0's charges and bond orders, in the DFT code, 2 runs (5 to 11 atoms): 17 to 270 s each on 4 vCPUs (AMD EPYC).", "PBE0 single points without and with spin–orbit coupling, in the DFT code, 3 runs (5 to 16 atoms): 7 to 86 s each on 4 vCPUs (AMD EPYC).", "CCSD(T) in a triple-zeta basis, and MP2 in a quadruple-zeta one, in the DFT code, 2 runs (11 to 16 atoms): 266 to 297 s each on 16 vCPUs (AMD EPYC).", "CCSD(T) in a triple-zeta basis, and MP2 in a quadruple-zeta one, in the DFT code (5 atoms): 16 s on 4 vCPUs (AMD EPYC).", "PBE0-D3(BJ) single points of the two unrelaxed fragments, in the DFT code (11 atoms): 17 s on 4 vCPUs (AMD EPYC)."]}